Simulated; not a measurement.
{"formula": "CdZnTeSe", "space_group": "I2_12_12_1", "property": "lattice thermal conductivity", "of": {"temperature_K": 300}, "method": {"name": "the phonons' Boltzmann equation with three-phonon, four-phonon and isotope scattering, and wave-like tunnelling between branches, on forces from r²SCAN+rVV10", "program": "The DFT code, phono3py 4.13 and FourPhonon 1.3, with our own scripts for the force constants", "known_error": "In our test of r²SCAN near 300 K on 44 crystals that are bonded in three dimensions, it lay typically 13% above single crystals' measured values and 50% above polycrystals', and one in ten was off by a factor of 2."}, "notes": ["Cd and Zn are ordered here on sites with like surroundings, over which a real sample may mix them at random. The conductivity is the ordered model's. Scattering by disorder is left out, so the disordered alloy's may be several times lower, above all where it mixes unlike masses.", "The conductivity is a mean over directions, for the perfect lattice as it is at 0 K, whether or not that survives to this temperature.", "The force constants were fitted to the forces in 178 randomly displaced supercells, with Born charges found by perturbation theory with r²SCAN.", "The strongest bonds set the cubic forces' share, which says little of a loosely held atom.", "The carriers' medians are weighted by the heat that each mode carries, and that of the free path needn't be the product of the other two. These medians follow whichever modes still carry the heat, so more scattering can raise them.", "Branches are counted from the lowest at each wavevector.", "The phonons' mesh has 1,210 wavevectors, and a listed mode's share of the heat is that of all its equivalent wavevectors together. The modes nearest Γ also stand for the longer waves that the mesh misses, so their shares, and those of the lowest frequencies, depend on the mesh. The four-phonon rates are sampled at random, so the lifetime and share of a mode that is scattered mostly that way can be far off.", "Tunnelling between branches is in the conductivity, and is left out of the shares of the heat and of the medians.", "Wavevectors q are in the reciprocal axes of the conventional cell.", "The values leave out spin–orbit coupling.", "The remaining notes are on the crystal's structure and ground state.", "Without spin–orbit coupling, a narrow gap in r²SCAN+rVV10 of a compound of Sb, Te, Hg or Tl can be too wide as well as too narrow.", "With spin–orbit coupling a gap in r²SCAN+rVV10 is usually too narrow, so it needn't be nearer the real one than the gap without."], "structure": {"cell": {"a": 6.113, "b": 6.133, "c": 11.994}, "sites": [["Cd", "4c", 0, 0.25, 0.1165], ["Zn", "4c", 0, 0.25, 0.6147], ["Te", "4a", 0.2758, 0, 0.25], ["Se", "4b", 0.25, 0.527, 0]], "relaxed_in": "r²SCAN+rVV10", "starting_structure": "a calculated one from the Open Quantum Materials Database"}, "values": {"conductivity_W_per_m_K": 4.2, "conductivity_by_axis_W_per_m_K": {"a": 4.5, "b": 4.4, "c": 3.7}, "isotopically_pure_conductivity_W_per_m_K": 4.3, "conductivity_in_100_nm_grains_W_per_m_K": 2.2, "conductivity_by_axis_within_one_100_nm_grain_W_per_m_K": {"a": 2.4, "b": 2.3, "c": 1.8}, "frequency_below_which_heat_is_carried_in_100_nm_grains_cm-1": {"50%": 37, "90%": 98}, "percent_of_heat_by_the_lowest_three_branches_in_100_nm_grains": 58, "lattice_thermal_diffusivity_mm2_per_s": 3.0, "isochoric_heat_capacity_MJ_per_m3_K": 1.42, "heat_carriers": {"median_free_path_nm": 100, "median_speed_km_per_s": 1.9, "median_lifetime_ps": 55, "percent_of_heat_capacity_that_carries_half_the_heat": 0.66}, "frequency_below_which_heat_is_carried_cm-1": {"50%": 28, "90%": 79}, "percent_of_heat_by_frequency_cm-1": {"0 to 10": 6, "10 to 20": 27, "20 to 30": 26, "30 to 40": 15, "40 to 50": 6, "50 to 60": 5, "60 to 70": 4, "70 to 80": 2, "80 to 90": 3, "90 to 100": 2, "over 100": 5}, "percent_of_heat_by_branch": {"1": 29, "2": 25, "3": 23, "4": 2, "5": 3, "6": 2, "7 to 24": 17}, "modes_that_carry_the_most_heat": [{"branch": 3, "at": "q = (1/11, 1/11, 0)", "equivalent_wavevectors": 4, "frequency_cm-1": 27, "speed_km_per_s": 3.7, "lifetime_ps": 110, "percent_of_heat": 3.4}, {"branch": 3, "at": "q = (0, 1/11, 0)", "equivalent_wavevectors": 2, "frequency_cm-1": 18, "speed_km_per_s": 3.5, "lifetime_ps": 180, "percent_of_heat": 2.9}, {"branch": 3, "at": "q = (1/11, 0, 0)", "equivalent_wavevectors": 2, "frequency_cm-1": 17, "speed_km_per_s": 3.5, "lifetime_ps": 180, "percent_of_heat": 2.8}, {"branch": 3, "at": "q = (0, 0, 1/5)", "equivalent_wavevectors": 2, "frequency_cm-1": 19, "speed_km_per_s": 3.4, "lifetime_ps": 150, "percent_of_heat": 2.6}, {"branch": 3, "at": "q = (1/11, 0, 1/5)", "equivalent_wavevectors": 4, "frequency_cm-1": 28, "speed_km_per_s": 3.5, "lifetime_ps": 85, "percent_of_heat": 2.6}, {"branch": 1, "at": "q = (1/11, 0, 0)", "equivalent_wavevectors": 2, "frequency_cm-1": 10, "speed_km_per_s": 2.0, "lifetime_ps": 380, "percent_of_heat": 2.0}, {"branch": 3, "at": "q = (0, 1/11, 1/5)", "equivalent_wavevectors": 4, "frequency_cm-1": 28, "speed_km_per_s": 3.5, "lifetime_ps": 66, "percent_of_heat": 2.0}, {"branch": 3, "at": "q = (1/11, 1/11, 1/5)", "equivalent_wavevectors": 8, "frequency_cm-1": 36, "speed_km_per_s": 3.6, "lifetime_ps": 31, "percent_of_heat": 1.7}], "heat_capacity_weighted_anharmonic_linewidth_percent_of_frequency": 1.8, "cubic_forces_at_classical_thermal_displacements_percent_of_harmonic": 23, "four_phonon_percent_of_heat_carrying_phonons_scattering": 20, "tunnelling_percent_of_conductivity": 2}, "ground_state": {"method": "r²SCAN+rVV10", "program": "dft", "energy_above_hull_meV_per_atom": 44, "magnetic_order": "none"}, "notes_on_the_results": {"notes": ["The conductivity would be 27% higher without four-phonon scattering, and 1% lower in the relaxation-time approximation.", "Our own correction for the longest sound waves, which phono3py's mesh samples poorly, gives 14% of the conductivity.", "The grains' walls are taken to scatter every phonon. The conductivity in grains includes 0.10 W/(m K) of tunnelling, which was calculated again with the walls' scattering added to the modes' widths. The values by axis within one grain include tunnelling.", "By the fitted force constants, the lowest optical mode at Γ is 44 cm⁻¹, with 56% of its kinetic energy on Cd, 18% on Te and 18% on Se; and the lowest mode of the waves that double the cell, at q = (1/2, 1/2, 0), is 33 cm⁻¹, with 48% of its kinetic energy on Cd and 40% on Te. Under 40 cm⁻¹ the fit can be off by tens of cm⁻¹, and can hide a weak instability. A mode can be low because its atoms are heavy, so these shares needn't show which atom is held most loosely.", "A separate calculation of its harmonic spectrum, by frozen waves, found no imaginary mode at its own wavevectors."]}, "run_times": {"this_property": ["Drawing of randomly displaced supercells: 2 s on 4 vCPUs (AMD EPYC).", "r²SCAN+rVV10 single point, 162 runs: from 8 s (24 atoms, 12 k-points) to 27 s (40 atoms, 16 k-points) on 16 vCPUs, summing to 37 min.", "r²SCAN+rVV10 single point, 20 runs (24 atoms, 9 k-points): 23 to 27 s each on 4 vCPUs (AMD EPYC), summing to 8.4 min.", "r²SCAN DFPT permittivity and Born charges with their ground state (8 atoms, 96 k-points, 384-point k-mesh for the density and further k-points of its own for the field's response): 70 s on 16 vCPUs (AMD EPYC).", "phono3py and FourPhonon, phonon Boltzmann transport with three-phonon scattering and randomly sampled four-phonon processes, after a fit of force constants to given forces (8 atoms, 1,210 three-phonon q-points): 3.1 min on 16 vCPUs (AMD EPYC).", "Together these used 12 vCPU-hours."]}}